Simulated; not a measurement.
{"formula": "Fe2Ni21B6", "space_group": "Fm-3m", "property": "relaxed structure and formation energy", "method": {"name": "r²SCAN", "program": "dft", "known_error": "On magnetic metals in our tests, it missed measured formation enthalpies by 0.08 eV per atom and volumes by 2% on average. Its competing phases and elements may have used any of our builds. Put on one zero, their energies agreed within 0.13 meV per atom in nine of ten, but about one magnetic run in fifty ended in another state."}, "notes": ["A learned potential took the relaxation's first steps, and DFT finished it. No distortion of lower symmetry was looked for, except any that an order of spins or orbitals brings, so the crystal may be unstable against one.", "The hull is built from a list of measured and predicted phases of these elements, in the same method. Most of those were relaxed by a learned potential and then loosely by DFT, which in a few left the potential's cell as it was.", "In our tests the cohesive energies of 22 transition metals missed by 0.4 eV per atom on average, and a compound carries its elements' errors in proportion.", "The states at the Fermi level are averaged over about 0.1 eV.", "A label such as Ni1 counts that element's sites, in the structure's order.", "Our list of phases has no other structure of this formula, so none was compared.", "r²SCAN puts the magnetic metals Cr, Fe and Co too low in energy beside many of their compounds, so one that has been made can seem unstable, most of all where that element is among its competing phases. In our tests, the formation energies of CoSb, Co₂P, Zr₂Co, HfCo₂, FeGe, FeSi and Cr₃Si lay about 0.1 to 0.2 eV per atom above measured ones, but those of Pt's alloys with Cr or Fe (CrPt₃, FePt, FePt₃ and Fe₃Pt) lay about as far below.", "r²SCAN can give a metal moments that are too large, or that the real one lacks, and can choose the wrong order."], "structure": {"cell": {"a": 10.355}, "sites": [["Fe", "8c", 0.25, 0.25, 0.25], ["Ni", "4a", 0, 0, 0], ["Ni", "32f", 0.382, 0.382, 0.382], ["Ni", "48h", 0, 0.1693, 0.1693], ["B", "24e", 0.2722, 0, 0]], "relaxed_in": "r²SCAN", "before_relaxation": {"source": "a calculated one from the Alexandria database", "space_group": "Fm-3m", "cell": {"a": 10.457}, "sites": [["Fe", "8c", 0.25, 0.25, 0.25], ["Ni", "4a", 0, 0, 0], ["Ni", "32f", 0.382, 0.382, 0.382], ["Ni", "48h", 0, 0.1693, 0.1693], ["B", "24e", 0.2719, 0, 0]]}}, "values": {"formation_energy_eV_per_atom": -0.219, "energy_above_hull_meV_per_atom": 8, "cohesive_energy_eV_per_atom": 5.19, "band_gap_eV": 0.0, "states_at_fermi_level_per_eV_per_atom": 0.71, "unenhanced_sommerfeld_coefficient_mJ_per_K2_per_mol_of_atoms": 1.67, "density_g_per_cm3": 8.43, "volume_Å3_per_atom": 9.57, "magnetic_order": "ferromagnetic", "kind_of_order_is_decided_in_this_method": true, "net_moment_μB_per_formula_unit": 11.31, "dimensions_of_bonding": 3, "is_polar": false, "nearest_neighbours_Å": {"Ni–B": 2.05, "Ni–Ni": 2.36, "Fe–Ni": 2.37}, "neighbours": {"Fe": "16 Ni (4 at 2.37 and 12 at 2.85 Å)", "Ni1": "12 Ni at 2.48 Å", "Ni2": "3 B at 2.07 Å, 1 Fe at 2.37 Å and 9 Ni (3 at 2.44 and 6 at 2.57 Å)", "Ni3": "2 B at 2.05 Å (153° apart), 10 Ni (1 at 2.36, 5 at 2.48 and 4 at 2.57 Å) and 2 Fe at 2.85 Å", "B": "8 Ni (4 at 2.05 and 4 at 2.07 Å) [BNi₈ square antiprism]"}, "lowest_mixture_of_other_formulas": [{"formula": "Ni3B", "space_group": "Pnma", "share_of_atoms": 0.473, "formation_energy_eV_per_atom": -0.241, "structure_is_from": "the Materials Project"}, {"formula": "Fe3Ni20B6", "space_group": "Fm-3m", "share_of_atoms": 0.429, "formation_energy_eV_per_atom": -0.235, "structure_is_from": "the Materials Project"}, {"formula": "FeNi3", "space_group": "Pm-3m", "share_of_atoms": 0.099, "formation_energy_eV_per_atom": -0.13, "structure_is_from": "the Materials Project"}], "energy_above_that_mixture_meV_per_atom": 8}, "notes_on_the_results": {"notes": ["The formation energy is relative to ferromagnetic bcc Fe, ferromagnetic fcc Ni and α-rhombohedral B."]}, "run_times": {"relaxation_and_ground_state": ["The learned potential PET-OMat, first guess at the structure, which DFT may not use (29 atoms): 9 s on 4 vCPUs (Intel Xeon).", "r²SCAN single point, 2 runs (29 atoms): 33 s (6×6×6 k-mesh, light settings) and 34 s (3×3×3 k-mesh, spin-polarised) on 4 vCPUs (Intel Xeon).", "r²SCAN single point, 12 runs (spin-polarised): from 22 s (29 atoms, 6×6×6 k-mesh, light settings) to 30 min (116 atoms, 128 k-points) on 16 vCPUs (Intel Xeon), summing to 49 min.", "r²SCAN relaxation, 2 runs (spin-polarised): 23 s (29 atoms, 5×5×5 k-mesh, 5 steps) and 4.1 min (58 atoms, 72 k-points, 6 steps) on 16 vCPUs (Intel Xeon).", "r²SCAN single point with band energies (29 atoms, 8×8×8 k-mesh, bands at 47 k-points, spin-polarised): 22 s on 16 vCPUs (AMD EPYC).", "Together these used 14 vCPU-hours."]}}